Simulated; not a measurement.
{"fragment": "Al(dmap)(CH3)", "formula": "AlC6H15NO", "abbreviations": {"dmap": "1-dimethylamino-2-propoxide, C5H12NO"}, "face": "θ-CuAl₂(001)", "about": "Part of a network of reactions for the thermal atomic layer deposition of CuAl2 on itself. The slab was cut from the crystal at rev-vdW-DF2's lattice (a = 6.044, c = 4.870 Å), and is 7.1 Å thick, with its lowest 55% of atoms held and Al outermost. In rev-vdW-DF2 it had the lowest surface energy of 29 endings of 9 low-index faces that aren't polar, each in its smallest cell, at chemical potentials midway between those of the film's equilibria with its two neighbouring solids. In rev-vdW-DF2's tests of this slab with Cl, CO and an adatom, a finer k-mesh than the energies' moved an energy of adsorption by up to 0.07 eV (5.8%), a wider cell (where the site was the same) by 0.02 eV (1.8%), and more held layers by 0.10 eV (8.0%), where the percentages are of those energies' mean size. The film is taken to be this form of the crystal, though it may grow in another, or be amorphous.", "method": "Plane-wave PAW DFT. rev-vdW-DF2 made the structures and vibrations, from starts that learned potentials proposed, and r²SCAN+rVV10, optB88-vdW and RPBE are single points on those structures. optB88-vdW is close kin to rev-vdW-DF2, so their agreement shows little, and RPBE has no dispersion, so it binds large fragments too weakly. A star marks what is adsorbed. Each fragment is alone in its cell on a clean face, where a film that grows is crowded and rough. Energies are electronic, with no zero-point energy unless they say so. The slab is Al64Cu24, with its lowest 48 atoms held, in a cell of 1.46 nm² by 25 Å, with a dipole correction. Its k-mesh is 3×3 for structures and 3×3 for energies, which are extrapolated from a Gaussian smearing of 0.2 eV. Each energy had a search for lower electronic states. rev-vdW-DF2's also tested for a magnet, and the other methods have spin only where it found one. Free molecules and solids were relaxed in rev-vdW-DF2 too, in cells and meshes of their own, and each method has one cutoff for them and the slab. Atoms count as bonded within 1.22 times the sum of their covalent radii plus 0.1 Å, and hollows of different stacking aren't told apart. Wavenumbers are with the slab held still, so by the reduced mass the stretch of a bond to one of its atoms is too low, by up to about half where that atom is much the lighter.", "search": "The learned potential PET-MAD relaxed 112 starts, which were made by docking it at random sites. It then tried 96 changes to the lowest. Another learned potential relaxed 144 more starts. DFT relaxed 5 of the proposed structures.", "known_errors": ["Against 9 binding energies of H, O and small molecules on Ru, Rh and Ir, derived from measurements, the mean absolute error was 0.33 eV (29% of the mean size) in rev-vdW-DF2, 0.49 (43%) in r²SCAN+rVV10, 0.33 (29%) in optB88-vdW and 0.29 (25%) in RPBE. In rev-vdW-DF2, all of them were too strong. RPBE's error is mostly that of NH₃ and two alkanes, which it binds too weakly or not at all. In rev-vdW-DF2, 7 differences between them of over 0.2 eV (0.61 on average) were 25% off, and 100% had the right sign. So rev-vdW-DF2 missed our pass mark (0.2 eV and 25%, with differences under 50% off and 85% right in sign). Trends between faces are barely tested. No measured case had a halogen, a precursor or a large ligand, or was on Mo or a compound.", "In all 26 whole reactions that were checked against tabulated enthalpies (of metal halides, carbonyls and RuO₄), all four methods put the way from the gaseous precursor to the film too far uphill, by a mean 1.6 to 1.9 eV a molecule (47% to 57% of the mean size). Their spread doesn't show this error, and how it's shared among the steps is unknown.", "A random 75 early fragments were searched again, about three times as hard and from another seed. In rev-vdW-DF2 that found a state over 0.1 eV lower (3% of a mean formation energy) in 6 of them, by at most 0.8 eV. The larger ones among them had had about 50 to 65 starts on PET-MAD, where later ones have 112."], "first_starts_that_became_something_else_on_PET-MAD": {"Al(dmap)* + CH3*": 3}, "formation_energy_eV": {"reaction": "Al(solid) + 6 CH4(g) + H2O(g) + NH3(g) → Al(dmap)(CH3)* + 7 H2(g)", "rev-vdW-DF2": 2.28, "r²SCAN+rVV10": 2.76, "optB88-vdW": 1.92, "RPBE": 4.77, "range": "2.85 eV, 97% of their mean size (0.84 eV without RPBE)", "signs": "agree"}, "in_rev-vdW-DF2": {"bonded": "Al to 3 Al; O to 1 Al", "bonds_to_the_slab_Å": {"Al1–Al(s)": [2.6, 2.94, 3.05], "O12–Al(s)": [1.9]}, "own_bonds_Å": {"Al1–C2": 1.99, "C6–C10": 1.52, "Al1–O12": 1.89, "C10–O12": 1.45, "C10–C13": 1.53, "Al1–N16": 2.12, "C13–N16": 1.49, "N16–C17": 1.48, "N16–C21": 1.48}, "bader_charge_e": -0.44, "bader_charges_e": {"Al1": 1.33, "C2": -0.7, "C6": 0.02, "C10": 0.47, "O12": -1.44, "C13": 0.29, "N16": -1.1, "C17": 0.3, "C21": 0.28}, "work_function_eV": {"clean": 4.06, "with_it": 2.9}, "largest_move_of_a_slab_atom_Å": 0.45, "poses_and_their_eV_above_it_on_the_structures_mesh": [["Al to 3 Al; O to 1 Al", 0.0], ["Al to 2 Al; O to 1 Al", 0.07], ["Al to 4 Al and 1 Cu; O to 1 Al; N to 1 Al", 0.24], ["Al to 3 Al and 1 Cu; O to 1 Al", 0.28], ["Al to 4 Al and 1 Cu; O to 1 Al; N to 1 Al", 0.3]], "structure_Å": "Al1 0.00 0.00 2.46; C2 -1.57 -0.44 3.59; H3 -1.74 0.28 4.41; H4 -2.49 -0.46 2.99; H5 -1.48 -1.44 4.04; C6 0.05 3.86 3.52; H7 -0.07 4.52 2.64; H8 -0.95 3.56 3.87; H9 0.54 4.45 4.32; C10 0.89 2.65 3.17; H11 1.86 2.98 2.76; O12 0.23 1.85 2.16; C13 1.10 1.73 4.38; H14 0.15 1.64 4.94; H15 1.87 2.15 5.06; N16 1.48 0.37 3.94; C17 1.42 -0.59 5.07; H18 0.41 -0.57 5.51; H19 1.63 -1.60 4.69; H20 2.16 -0.32 5.84; C21 2.84 0.36 3.36; H22 2.89 1.01 2.48; H23 3.58 0.70 4.11; H24 3.09 -0.66 3.04; Al(s) -1.67 0.00 -0.10; Al(s) 0.22 1.95 0.27; Al(s) 1.01 -1.16 0.36"}, "run_times": ["a search for a fragment's poses with the learned potential PET-MAD (112 atoms): 951 s on 16 vCPUs (AMD EPYC).", "relaxations with a learned potential, and not DFT (112 atoms): 31 s on one shared H100.", "rev-vdW-DF2 relaxation of a slab, 6 runs (88 to 112 atoms): 45 to 406 s each on 16 vCPUs (AMD EPYC).", "rev-vdW-DF2 single point on a slab, with a search for lower electronic states, 4 runs (88 to 112 atoms): 29 to 315 s each on 16 vCPUs (AMD EPYC).", "r²SCAN+rVV10 single point on a slab, with a search for lower electronic states, 2 runs (88 to 112 atoms): 112 to 182 s each on 16 vCPUs (AMD EPYC).", "optB88-vdW single point on a slab, with a search for lower electronic states, 2 runs (88 to 112 atoms): 32 to 53 s each on 16 vCPUs (AMD EPYC).", "RPBE single point on a slab, with a search for lower electronic states, 2 runs (88 to 112 atoms): 34 to 39 s each on 16 vCPUs (AMD EPYC).", "rev-vdW-DF2 force constants of an adsorbate by finite differences in the DFT code, 4 runs (112 atoms): 749 to 1,352 s each on 16 vCPUs (AMD EPYC, Intel Xeon)."]}